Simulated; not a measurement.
{"formula": "CrSnSe3", "space_group": "R-3", "property": "relaxed structure and formation energy", "method": {"name": "r²SCAN+rVV10", "program": "dft", "known_error": "On layered crystals in our tests, it missed measured formation enthalpies by 0.08 eV per atom and volumes by 1.9% on average. Its competing phases and elements may have used any of our builds. Put on one zero, their energies agreed within 0.13 meV per atom in nine of ten, but about one magnetic run in fifty ended in another state."}, "notes": ["The values with spin–orbit coupling rest on a further run, with no atom moved and the spins started along c. All the others leave it out.", "The hull is built from a list of measured and predicted phases of these elements, in the same method. Most of those were relaxed by a learned potential and then loosely by DFT, which in a few left the potential's cell as it was.", "In our tests the cohesive energies of 22 transition metals missed by 0.4 eV per atom on average, and a compound carries its elements' errors in proportion.", "The formation energy is relative to antiferromagnetic bcc Cr, grey Sn and trigonal Se.", "Our list of phases has no other structure of this formula, so none was compared.", "Without a U, the gap in r²SCAN+rVV10 of a compound with moments on an open d shell can be several times too narrow.", "r²SCAN+rVV10 can choose the wrong magnetic order, or give one to a crystal that really has none."], "caution": "Some of these results are doubtful; see the notes after them.", "values": {"formation_energy_eV_per_atom": -0.537, "energy_above_hull_meV_per_atom": 108, "cohesive_energy_eV_per_atom": 3.6, "band_gap_eV": 0.49, "gap_is_direct": false, "least_direct_gap_eV": 0.95, "density_g_per_cm3": 5.67, "volume_Å3_per_atom": 23.87, "magnetic_order": "ferromagnetic", "kind_of_order_is_decided_in_this_method": true, "net_moment_μB_per_formula_unit": 3.0, "formation_energy_with_spin_orbit_eV_per_atom": -0.536, "band_gap_with_spin_orbit_eV": 0.49, "dimensions_of_bonding": 2, "is_polar": false, "nearest_neighbours_Å": {"Sn–Se": 2.57, "Cr–Se": 2.58}, "neighbours": {"Cr": "6 Se (3 at 2.58 and 3 at 2.59 Å) [CrSe₆ octahedron, angles 84 to 105°]", "Sn": "3 Se at 2.57 Å and 1 Sn at 2.70 Å [SnSe₃, with angles of 119°]", "Se": "1 Sn at 2.57 Å and 2 Cr at 2.58 and 2.59 Å"}, "shortest_distances_of_other_pairs_Å": {"Cr–Cr": 3.78}, "lowest_mixture_of_other_formulas": [{"formula": "Cr2Se3", "space_group": "R-3", "share_of_atoms": 0.5, "formation_energy_eV_per_atom": -0.834, "structure_is_from": "the Materials Project"}, {"formula": "SnSe2", "space_group": "P-3m1", "share_of_atoms": 0.3, "formation_energy_eV_per_atom": -0.443, "structure_is_from": "the Materials Project"}, {"formula": "SnSe", "space_group": "Pnma", "share_of_atoms": 0.2, "formation_energy_eV_per_atom": -0.478, "structure_is_from": "the Materials Project"}], "energy_above_that_mixture_meV_per_atom": 108}, "structure": {"cell": {"a": 6.547, "c": 19.295}, "sites": [["Cr", "6c", 0, 0, 0.1656], ["Sn", "6c", 0, 0, 0.4301], ["Se", "18f", 0.0039, 0.3922, 0.4165]], "relaxed_in": "r²SCAN+rVV10", "before_relaxation": {"source": "a guess, made by putting other elements into a structure that a learned potential had relaxed, and scaling its cell", "space_group": "R-3", "cell": {"a": 6.388, "c": 21.478}, "sites": [["Cr", "6c", 0, 0, 0.1667], ["Sn", "6c", 0, 0, 0.4469], ["Se", "18f", 0.0003, 0.3597, 0.4226]]}}, "notes_on_the_results": {"notes": ["DFT reaches this structure both by itself and after a learned potential has taken the relaxation's first steps. No distortion of lower symmetry was looked for, except any that an order of spins or orbitals brings, so the crystal may be unstable against one.", "Through its 6 Se, Cr shares edges with 3 Cr, and corners with 6 Sn. Through its 3 Se, Sn shares corners with 6 Cr.", "The strongest bonds, judged by their lengths, form layers, and the shortest contact between those is Se–Se at 3.80 Å.", "The gap depends on the magnetic order: on the k-points of the final runs in r²SCAN+rVV10, an order with opposed spins at +6.7 meV per Cr has a gap about 0.3 eV wider than the given order's.", "The band gap is indirect, from Γ to a point near k = (0.18, 0.23, 1.2). Both edges of the gap belong to the majority spin. The least direct gap within one spin lies at a point near k = (0.2, 0.16, 1.02). Here k is in the reciprocal axes of the conventional cell."]}, "run_times": {"relaxation_and_ground_state": ["The learned potential PET-OMat, first guess at the structure, which DFT may not use (10 atoms): 12 s on 4 vCPUs (AMD EPYC).", "r²SCAN+rVV10 single point, 6 runs (10 atoms): from 9 s (98 k-points, light settings) to 19 s (98 k-points, spin-polarised, light settings) on 4 vCPUs (AMD EPYC), summing to 81 s.", "r²SCAN+rVV10 single point, 17 runs (spin-polarised): from 6 s (10 atoms, 108 k-points, light settings) to 27 s (20 atoms, 100 k-points, light settings) on 16 vCPUs (AMD EPYC), summing to 3.4 min.", "r²SCAN+rVV10 relaxation, 9 runs (spin-polarised): from 7 s (10 atoms, 50 k-points, 2 steps) to 55 s (40 atoms, 49 k-points, 5 steps) on 16 vCPUs (AMD EPYC), summing to 2.9 min.", "r²SCAN+rVV10 single point with band energies, 4 runs (10 atoms, spin-polarised): from 7 s (4×4×4 k-mesh, bands at 16 k-points) to 16 s (196 k-points, bands at 93 k-points) on 16 vCPUs (AMD EPYC), summing to 52 s.", "r²SCAN+rVV10+SOC single point with band energies (10 atoms, 4×4×4 k-mesh, bands at 16 k-points): 17 s on 16 vCPUs (AMD EPYC).", "Together these used 2.1 vCPU-hours."]}}